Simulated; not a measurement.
{"formula": "CaAg6Al4", "space_group": "P-6m2", "property": "plasma frequency and Fermi velocity", "method": {"name": "r²SCAN", "program": "Our DFT code and BoltzTraP2 26.3.1", "known_error": "In our tests on 28 metals, its plasma frequencies missed the measured ones by 13% in the median and were mostly too high, most of all in the magnets Fe and FeSn, at 1.7 and 2.6 times the measured."}, "notes": ["BoltzTraP2 interpolated the bands from 231 irreducible k-points. The sums over the Fermi surface are at 300 K, without spin–orbit coupling. The plasma frequency is Drude's, unscreened. All electrons are taken to have one mean free path λ, which isn't calculated. Correlations that make electrons heavier are left out."], "values": {"plasma_frequency_eV": 5.65, "rms_fermi_velocity_1e5_m_per_s": 8.21, "resistivity_times_mean_free_path_1e-16_ohm_m2": 13.6, "lowest_plasma_frequency_eV": 5.18, "highest_plasma_frequency_eV": 6.49, "resistivity_times_mean_free_path_along_best_axis_1e-16_ohm_m2": 10.8, "resistivity_times_mean_free_path_along_worst_axis_1e-16_ohm_m2": 15.6}, "structure": {"cell": {"a": 7.396, "c": 4.317}, "sites": [["Ca", "1a", 0, 0, 0], ["Ag", "3j", 0.5351, 0.4649, 0], ["Ag", "3k", 0.2023, 0.7977, 0.5], ["Al", "1c", "1/3", "2/3", 0], ["Al", "3k", 0.7977, 0.2023, 0.5]], "relaxed_in": "r²SCAN", "starting_structure": "a calculated one from the Alexandria database"}, "ground_state": {"method": "r²SCAN", "program": "our DFT code", "energy_above_hull_meV_per_atom": 78, "magnetic_order": "none"}, "repeats": [{"of": "a sum over the Fermi surface", "report": ["Fermi surface at 300 K, on the structure that our DFT code relaxed, by BoltzTraP2 on VASP's bands in r²SCAN without spin–orbit coupling.", "The plasma frequency is 5.09 eV in the ab plane and 6.49 along c, with a root mean square of 5.60. The root-mean-square velocity is 8.17 × 10⁵ m/s. On its own k-mesh and at 300 K, this sum has 0.33 states per eV and atom at the Fermi level.", "With one mean free path for all electrons, the resistivity times that path is 15.8 × 10⁻¹⁶ Ω m² in the ab plane and 10.8 along c, with a harmonic mean of 13.7.", "Each run chooses its own uniform k-mesh, which here has 1,215 points, so part of any difference from another run may be the mesh's."], "run_times": {"this_calculation": ["BoltzTraP2, band interpolation and Boltzmann transport, 2 runs (11 atoms): 13 s (6 bands, 48 irreducible k-points) and 15 s (7 bands, 96 irreducible k-points) on 4 vCPUs (AMD EPYC)."]}}], "notes_on_the_results": {"notes": ["The plasma frequency is 5.18 eV in the ab plane and 6.49 along c, with a root mean square of 5.65. On their own k-mesh, these sums have 0.34 states per eV and atom at the Fermi level.", "The resistivity times λ is 15.6 × 10⁻¹⁶ Ω m² in the ab plane and 10.8 along c, with a harmonic mean of 13.6."]}, "run_times": {"this_property": ["Our DFT code, r²SCAN single point with band energies (11 atoms, 243 k-points, bands at 48 k-points): 19 s on 4 vCPUs (AMD EPYC).", "Our DFT code, r²SCAN single point with band energies, 4 runs (11 atoms, 243 k-points): from 12 s (bands at 96 k-points) to 48 s (bands at 320 k-points) on 16 vCPUs (Intel Xeon), summing to 2.5 min.", "BoltzTraP2, band interpolation and Boltzmann transport, 3 runs (11 atoms): from 12 s (6 bands, 48 irreducible k-points) to 15 s (7 bands, 96 irreducible k-points) on 4 vCPUs (AMD EPYC), summing to 41 s.", "Together these used 43 vCPU-minutes."]}}